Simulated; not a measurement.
{"formula": "Ni7PtSi8", "space_group": "P-1", "property": "plasma frequency and Fermi velocity", "method": {"name": "r²SCAN", "program": "The DFT code and BoltzTraP2 26.3.1", "known_error": "In our tests on 28 metals, its plasma frequencies missed the measured ones by 13% in the median and were mostly too high, most of all in the magnets Fe and FeSn, at 1.7 and 2.6 times the measured."}, "notes": ["BoltzTraP2 interpolated the bands from 6301 irreducible k-points. The sums over the Fermi surface are at 300 K, without spin–orbit coupling. The plasma frequency is Drude's, unscreened. All electrons are taken to have one mean free path λ, which isn't calculated. Correlations that make electrons heavier are left out."], "values": {"plasma_frequency_eV": 4.33, "rms_fermi_velocity_1e5_m_per_s": 5.84, "resistivity_times_mean_free_path_1e-16_ohm_m2": 16.4, "lowest_plasma_frequency_eV": 3.91, "highest_plasma_frequency_eV": 4.68, "resistivity_times_mean_free_path_along_best_axis_1e-16_ohm_m2": 15.3, "resistivity_times_mean_free_path_along_worst_axis_1e-16_ohm_m2": 19.0}, "structure": {"cell": {"a": 7.656, "b": 7.673, "c": 8.5, "alpha": 114.29, "beta": 114.22, "gamma": 95.03}, "sites": [["Ni", "2i", 0.0292, 0.3394, 0.3762], ["Ni", "2i", 0.1637, 0.9691, 0.6253], ["Ni", "2i", 0.2244, 0.914, 0.1265], ["Ni", "2i", 0.279, 0.5909, 0.8706], ["Ni", "2i", 0.3424, 0.53, 0.3794], ["Ni", "2i", 0.4132, 0.2199, 0.1277], ["Ni", "2i", 0.4682, 0.1573, 0.6195], ["Pt", "2i", 0.0911, 0.2807, 0.8744], ["Si", "2i", 0.066, 0.6376, 0.386], ["Si", "2i", 0.1123, 0.1903, 0.1305], ["Si", "2i", 0.1407, 0.067, 0.3815], ["Si", "2i", 0.2114, 0.6211, 0.1369], ["Si", "2i", 0.3071, 0.8889, 0.8759], ["Si", "2i", 0.3626, 0.4452, 0.6254], ["Si", "2i", 0.4018, 0.3054, 0.8744], ["Si", "2i", 0.4431, 0.8617, 0.6256]], "relaxed_in": "r²SCAN", "starting_structure": "an ordered model of a disordered alloy, made by putting other elements into a structure from the Materials Project or the Crystallography Open Database and relaxing it with the learned potential PET-OMat"}, "ground_state": {"method": "r²SCAN", "program": "dft", "energy_above_hull_meV_per_atom": 6, "magnetic_order": "none"}, "notes_on_the_results": {"notes": ["The plasma frequency is 4.68 eV at 2° from the normal to the ab plane, 4.36 at 47° from a and 3.91 at 42° from b, with a root mean square of 4.33.", "The resistivity times λ is 15.3 × 10⁻¹⁶ Ω m² at 15° from the normal to the ab plane, 15.5 at 38° from c and 19.0 at 42° from b, with a harmonic mean of 16.4."]}, "run_times": {"this_property": ["r²SCAN single point with band energies, 26 runs (32 atoms, 5×5×5 k-mesh): from 51 s (bands at 112 k-points) to 2.1 min (bands at 485 k-points) on 16 vCPUs (AMD EPYC), summing to 36 min.", "BoltzTraP2, band interpolation and Boltzmann transport, 4 runs (32 atoms, 9 bands): from 3 s (112 irreducible k-points) to 21 s (2,168 irreducible k-points) on 4 vCPUs (Intel Xeon), summing to 35 s.", "BoltzTraP2, band interpolation and Boltzmann transport (32 atoms, 9 bands, 6,301 irreducible k-points): 91 s on 32 vCPUs (AMD EPYC).", "Together these used 10 vCPU-hours."]}}